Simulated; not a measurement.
{"formula": "Rb2MnSc2Se6", "space_group": "C2/m", "property": "magnetic ground state among collinear orders", "method": {"name": "r²SCAN+rVV10", "program": "dft", "known_error": "On insulators without a U in our tests, it told rightly whether a magnet has a net moment or is an antiferromagnet in 124 of 135, missed measured ordered moments by 0.4 μB on average, and gave an order to 9 of 22 that really have none. Its competing phases and elements may have used any of our builds. Put on one zero, their energies agreed within 0.13 meV per atom in nine of ten, but about one magnetic run in fifty ended in another state."}, "notes": ["The moments are spins alone, and a site's is that within a sphere whose radius is about 0.4 of its atom's shortest bond.", "A label such as Se1 counts that element's sites, in the structure's order.", "Without a U, the gap in r²SCAN+rVV10 of a compound with moments on an open d shell can be several times too narrow."], "caution": "Some of these results are doubtful; see the notes after them.", "structure": {"cell": {"a": 6.633, "b": 11.433, "c": 8.362, "beta": 106.36}, "sites": [["Rb", "4g", 0, 0.1726, 0], ["Mn", "2c", 0, 0, 0.5], ["Sc", "4h", 0, 0.3321, 0.5], ["Se", "4i", 0.2513, 0, 0.3194], ["Se", "8j", 0.2233, 0.1554, 0.6824]], "relaxed_in": "r²SCAN+rVV10", "starting_structure": "a calculated one from the Alexandria database"}, "values": {"magnetic_order": "ferromagnetic", "kind_of_order_is_decided_in_this_method": false, "net_moment_μB_per_formula_unit": 3.0, "magnetisation_T": 0.11, "site_moments_μB": {"Mn": 3.34, "Se1": -0.06, "Se2": -0.06}, "list_of_orders": [{"order": "parallel spins", "energy_meV_per_magnetic_atom": 0}, {"order": "spins opposed in none of the Mn–Mn pairs at 6.61 Å, none at 6.63 Å and all at 8.36 Å", "energy_meV_per_magnetic_atom": 0.0}, {"order": "spins opposed in half of the Mn–Mn pairs at 6.61 Å, none at 6.63 Å and all at 8.36 Å", "energy_meV_per_magnetic_atom": 3.7}, {"order": "spins opposed in all of the Mn–Mn pairs at 6.61 Å, none at 6.63 Å and all at 8.36 Å", "energy_meV_per_magnetic_atom": 6.9}]}, "ground_state": {"method": "r²SCAN+rVV10", "program": "dft", "energy_above_hull_meV_per_atom": 39}, "notes_on_the_results": {"notes": ["By their coarse meshes of k-points, the list's energies can be several meV off.", "The magnetic order is undecided, since the lowest states are too close to rank with confidence. One of them has opposed spins and no net moment, and the values are for another.", "This is the lowest state found from seven collinear starts. The list's distances and energies, per Mn, are from rougher runs with fewer k-points, on the structure relaxed from parallel spins. With the full k-points, and relaxed only where that promised a gain, the best other state lies within 0.1 meV per Mn of it. In the rougher runs, an opposed order at +3.7 meV per Mn has a gap in r²SCAN+rVV10 that is 0.07 eV wider than parallel spins'. The list leaves out further states, from +7.3 up."]}}